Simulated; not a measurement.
{"formula": "Sr2HoTaO6", "space_group": "P2_1/c", "property": "orbital make-up of the electronic states", "method": {"name": "r²SCAN, with Löwdin's projections of the states", "program": "our DFT code", "known_error": "In our tests on 61 crystals, our DFT code and VASP agreed within 0.05 eV on a centre and 1 point on a share nine times in ten, but another choice of orbitals often changes a share by 10 to 60% of itself, and typically moves a centre by 0.1 eV, or by 0.3 for an early metal's d and 0.7 for a metal's p."}, "notes": ["Our DFT code projects the states on free atoms' orbitals, made orthogonal by Löwdin's method, and our own script averages over energy, so counts and shares are approximate.", "A shell's centre is the mean energy of the middle 80% of its filled states, over all its element's atoms, and its marks are the means around their 10% and 90% points. Its count includes its share of the bonds, so a formally empty shell has one too.", "What a shell has below the lowest energy that is counted, as in the 2s bands of N, O and F, is left out, so its count can be short.", "Energies are from the valence-band top, and states are counted down to −12 eV. A shell may have gaps between its marks, so its centre is a mean and needn't be a level. Weight in a distant band can pull a mark far out, and the centre too.", "The shares of the highest filled and the lowest empty state are means over any states that are degenerate with them. Those within 0.3 eV can differ, since a flatter band nearby can outweigh that state.", "The rest of the states lies in shells that aren't named, such as most elements' outer s, or in no orbital, as between the atoms. Most metals' empty p shells aren't projected on, so their neighbours' counts and shares take in part of that weight.", "The empty d shell of Sr is projected on for the shares, and not for the counts.", "The d shells of Sr and Ho are wide enough to take in part of the neighbours' states, so their weight in the filled states can be too high.", "These states are calculated without spin–orbit coupling, which would split Ta 5d.", "The remaining notes are on the crystal's structure and ground state.", "Ho is calculated as trivalent, with its 4f electrons held in the core, so their moment and levels are left out. Its PAW file is pslibrary's, regenerated with an added f projector that was set by agreement with VASP.", "The gap in r²SCAN is usually too narrow, but the 4f levels that are left out, above all Pr's and Tb's, can really lie inside a wide gap, and make the real one narrower still.", "The ground state's values with spin–orbit coupling are our DFT code's without it, plus the changes that VASP finds in r²SCAN, since our DFT code can't add it with our PAW files that hold 4f electrons in the core."], "values": {"filled_shells": {"Ho 5d": {"electrons_per_atom": 1.3, "centre_eV": -2.21, "lower_mark_eV": -3.6, "upper_mark_eV": -0.7}, "Ta 5d": {"electrons_per_atom": 2.3, "centre_eV": -3.08, "lower_mark_eV": -3.7, "upper_mark_eV": -2.3}, "O 2p": {"electrons_per_atom": 5.1, "centre_eV": -1.55, "lower_mark_eV": -3.4, "upper_mark_eV": -0.2}}, "shares_within_0.3_eV_of_the_valence_band_top_percent": {"O 2p": 95, "Sr 4d": 2, "Ho 5d": 1, "the rest": 2}, "shares_within_0.3_eV_of_the_conduction_band_bottom_percent": {"Ta 5d": 59, "Ho 5d": 24, "O 2p": 8, "Sr 4d": 7, "the rest": 2}, "shares_of_the_highest_filled_state_percent": {"O 2p": 97, "Sr 4d": 1, "the rest": 3}, "shares_of_the_lowest_empty_state_percent": {"Ta 5d": 58, "Ho 5d": 27, "Sr 4d": 7, "O 2p": 6, "the rest": 2}}, "structure": {"cell": {"a": 5.799, "b": 5.867, "c": 10.051, "beta": 125.05}, "sites": [["Sr", "4e", 0.2577, 0.035, 0.7497], ["Ho", "2a", 0, 0, 0], ["Ta", "2d", 0.5, 0, 0.5], ["O", "4e", 0.1856, 0.0224, 0.2647], ["O", "4e", 0.2672, 0.6989, 0.0403], ["O", "4e", 0.3472, 0.2261, 0.0436]], "relaxed_in": "r²SCAN", "starting_structure": "a calculated one from the Materials Project"}, "ground_state": {"method": "r²SCAN", "program": "our DFT code", "energy_above_hull_meV_per_atom": 0, "magnetic_order_without_4f_moments": "none"}, "run_times": {"this_property": ["Our DFT code, r²SCAN single point with density of states, 2 runs (20 atoms, 75 k-points, 700-point k-mesh for the density of states): 41 to 45 s each on 16 vCPUs (AMD EPYC).", "Of these, the runs added for the analysis of the shells (methods run: r²SCAN) used 12 vCPU-minutes.", "Of these, the runs added for the analysis of the band edges (methods run: r²SCAN) used 11 vCPU-minutes.", "A calculation may also rest on runs that weren't added for it."]}}